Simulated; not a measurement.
{"formula": "Bi4MnFe3O12", "space_group": "P1", "property": "relaxed structure and formation energy", "method": {"name": "r²SCAN+U (U = 1.7 eV on Mn and 2.5 eV on Fe)", "program": "dft", "known_error": "On oxides and halides with a U in our tests, it missed measured formation enthalpies by 0.03 eV per atom and volumes by 1% on average. Its competing phases and elements may have used one too. Put on one zero, their energies agreed within 0.13 meV per atom in nine of ten, but about one magnetic run in fifty ended in another state."}, "notes": ["A learned potential took the relaxation's first steps, and DFT finished it. No distortion of lower symmetry was looked for, except any that an order of spins or orbitals brings, so the crystal may be unstable against one.", "The values with spin–orbit coupling rest on a further run, with no atom moved and the spins started along c. All the others leave it out. In our tests on four compounds of Pb, formation energies lay 0.12 eV per atom below measured enthalpies on average without the coupling, and 0.03 below with it.", "The hull is built from a list of measured and predicted phases of these elements, in the same method. Most of those were relaxed by a learned potential and then loosely by DFT, which in a few left the potential's cell as it was.", "The energies of the metals with a U, and of O₂, F₂ and Cl₂, each have a shift that is fitted to measured formation enthalpies.", "A label such as Bi1 counts that element's sites, in the structure's order.", "The formation energy is relative to rhombohedral Bi, Mn's fitted energy, Fe's fitted energy and O₂'s fitted energy.", "Our list of phases has no other structure of this formula, so none was compared.", "The relaxed crystal is itself among the listed phases, one from the Materials Project.", "In our tests on oxides, the gap in r²SCAN with a U missed measured ones by 0.5 eV on average, and was about as often too wide as too narrow.", "r²SCAN+U can choose the wrong magnetic order, or give one to a crystal that really has none."], "caution": "Some of these results are doubtful; see the notes after them.", "values": {"formation_energy_eV_per_atom": -1.563, "energy_above_hull_meV_per_atom": 17, "band_gap_eV": 1.45, "density_g_per_cm3": 8.27, "volume_Å3_per_atom": 12.55, "magnetic_order": "ferrimagnetic", "kind_of_order_is_decided_in_this_method": true, "net_moment_μB_per_formula_unit": 1.0, "formation_energy_with_spin_orbit_eV_per_atom": -1.469, "band_gap_with_spin_orbit_eV": 1.43, "dimensions_of_bonding": 3, "is_polar": true, "nearest_neighbours_Å": {"Mn–O": 1.91, "Fe–O": 1.93, "Bi–O": 2.22}, "neighbours": {"Bi1, Bi2, Bi3 and Bi4": "6 O at 2.22 to 2.66 Å [more O from 3.12 Å]", "Mn": "6 O at 1.91 to 2.29 Å [MnO₆ octahedron, uneven bonds, angles 80 to 102°]", "Fe1, Fe2 and Fe3": "6 O at 1.93 to 2.19 Å [FeO₆ octahedron, uneven bonds, angles 79 to 103°]", "O1, O7 and O10": "1 Mn at 1.93 to 2.15 Å, 1 Fe at 1.99 to 2.14 Å and 2 Bi at 2.27 to 2.45 Å", "O2 and O11": "1 Mn at 1.91 to 1.99 Å, 1 Fe at 1.99 to 2.17 Å and 2 Bi (1 at 2.24 to 2.26 and 1 at 2.60 to 2.64 Å)", "O3, O8 and O9": "2 Fe at 1.95 to 2.15 Å and 2 Bi at 2.30 to 2.53 Å", "O4, O5 and O12": "2 Fe at 1.96 to 2.19 Å and 2 Bi (1 at 2.22 to 2.26 and 1 at 2.55 to 2.66 Å)", "O6": "1 Fe at 1.93 Å, 1 Mn at 2.29 Å and 2 Bi at 2.30 and 2.40 Å"}, "shortest_distances_of_other_pairs_Å": {"Bi–Mn": 3.06, "Bi–Fe": 3.07, "Mn–Fe": 3.82, "Bi–Bi": 3.84, "Fe–Fe": 3.9}, "lowest_mixture_of_other_formulas": [{"formula": "Bi2O3", "space_group": "P2_1/c", "share_of_atoms": 0.458, "formation_energy_eV_per_atom": -1.373, "structure_is_from": "the Materials Project"}, {"formula": "Fe2O3", "space_group": "R-3c", "share_of_atoms": 0.292, "formation_energy_eV_per_atom": -1.703, "structure_is_from": "the Materials Project"}, {"formula": "BiMn2O5", "space_group": "Pbam", "share_of_atoms": 0.133, "formation_energy_eV_per_atom": -1.814, "structure_is_from": "the Materials Project"}, {"formula": "MnFe2O4", "space_group": "Fd-3m", "share_of_atoms": 0.117, "formation_energy_eV_per_atom": -1.826}], "energy_above_that_mixture_meV_per_atom": 17}, "structure": {"cell": {"a": 5.581, "b": 5.659, "c": 9.569, "alpha": 88.4, "beta": 73.52, "gamma": 60.9}, "sites": [["Bi", "1a", 0, 0, 0], ["Bi", "1a", -0.0013, 0.5124, 0.5019], ["Bi", "1a", 0.493, 0.2612, 0.7545], ["Bi", "1a", 0.5125, 0.7364, 0.2539], ["Mn", "1a", 0.8534, 0.0782, 0.3575], ["Fe", "1a", 0.3383, 0.323, 0.1134], ["Fe", "1a", 0.3346, 0.8403, 0.6125], ["Fe", "1a", 0.8312, 0.5876, 0.8629], ["O", "1a", 0.1218, 0.1301, 0.1957], ["O", "1a", 0.1501, -0.006, 0.4564], ["O", "1a", 0.1334, 0.6456, 0.7004], ["O", "1a", 0.1419, 0.1674, 0.7569], ["O", "1a", 0.144, 0.4839, 0.9661], ["O", "1a", 0.1613, 0.6285, 0.2645], ["O", "1a", 0.635, 0.4996, 0.4475], ["O", "1a", 0.6292, 0.6253, 0.7205], ["O", "1a", 0.6328, 0.9674, 0.9528], ["O", "1a", 0.6514, 0.0895, 0.2212], ["O", "1a", 0.6609, 0.9516, 0.5115], ["O", "1a", 0.6519, 0.4238, 0.0093]], "relaxed_in": "r²SCAN+U (U = 1.7 eV on Mn and 2.5 eV on Fe)", "before_relaxation": {"source": "a calculated one from the Materials Project", "space_group": "P1", "cell": {"a": 5.683, "b": 5.694, "c": 9.693, "alpha": 88.68, "beta": 73.32, "gamma": 60.97}, "sites": [["Bi", "1a", 0, 0, 0], ["Bi", "1a", 0.0009, 0.5029, 0.5001], ["Bi", "1a", 0.4994, 0.2562, 0.7513], ["Bi", "1a", 0.5055, 0.742, 0.254], ["Mn", "1a", 0.8465, 0.0792, 0.3599], ["Fe", "1a", 0.339, 0.3258, 0.1132], ["Fe", "1a", 0.3389, 0.8361, 0.6125], ["Fe", "1a", 0.8369, 0.5845, 0.8626], ["O", "1a", 0.122, 0.1352, 0.1969], ["O", "1a", 0.1369, 0.009, 0.4659], ["O", "1a", 0.1407, 0.6311, 0.6954], ["O", "1a", 0.1415, 0.1536, 0.7682], ["O", "1a", 0.1452, 0.4971, 0.9677], ["O", "1a", 0.1545, 0.6302, 0.2698], ["O", "1a", 0.6318, 0.5087, 0.4473], ["O", "1a", 0.635, 0.6109, 0.7219], ["O", "1a", 0.6376, 0.9761, 0.9472], ["O", "1a", 0.6399, 0.0917, 0.2228], ["O", "1a", 0.6423, 0.9646, 0.5192], ["O", "1a", 0.6498, 0.44, 0.0193]]}}, "notes_on_the_results": {"notes": ["Through its 6 O, each Bi shares faces with 0 to 1 Mn and 0 to 1 Fe, edges with 0 to 2 Mn and 1 to 3 Fe, and corners with 6 Bi (Bi–O–Bi 107 to 118°), 0 to 2 Mn and 1 to 3 Fe. Through its 6 O, Mn shares a face with 1 Bi, edges with 3 Bi, and corners with 3 Bi and 6 Fe. Through their 6 O, Fe1 and Fe2 each share a face with 1 Bi, edges with 3 Bi, and corners with 3 Bi, 3 Mn and 3 Fe (Fe–O–Fe 154 to 159°). Through its 6 O, Fe3 shares a face with 1 Bi, edges with 3 Bi, and corners with 3 Bi and 6 Fe (Fe–O–Fe 154 to 159°).", "Occupations of the d shells' natural orbitals, out of 1 for each spin, with U = 2.5 eV on Fe and 1.7 eV on Mn: Mn, majority 0.99 × 3, 0.97, 0.44 and minority 0.26, 0.16, 0.09, 0.07 × 2; Fe1, majority 1.00 × 3, 0.99 × 2 and minority 0.27, 0.25, 0.12, 0.10 × 2; Fe2, majority 1.00 × 3, 0.99 × 2 and minority 0.27, 0.25, 0.11, 0.10, 0.09; Fe3, majority 1.00 × 3, 0.99 × 2 and minority 0.27, 0.25, 0.11 × 2, 0.10.", "The electrons with a U may settle in several states, and this is the lowest that a search found in this cell.", "Whether the band gap is direct is left open, since the calculated cell is nearly 2 copies of a smaller one, whose bands it folds together."]}, "run_times": {"relaxation_and_ground_state": ["The learned potential PET-OMat, first guess at the structure, which DFT may not use (20 atoms): 10 s on 4 vCPUs (AMD EPYC).", "r²SCAN+U single point, 5 runs (20 atoms, spin-polarised): from 23 s (24 k-points, light settings) to 2.5 min (32 k-points) on 4 vCPUs, summing to 5.1 min.", "r²SCAN+U single point, 52 runs (spin-polarised): from 12 s (20 atoms, 40 k-points, light settings) to 60 s (20 atoms, 168 k-points) on 16 vCPUs (AMD EPYC), summing to 19 min.", "r²SCAN+U single point (20 atoms, 168 k-points, spin-polarised): 5 s on one H100 GPU.", "r²SCAN+U search for the lowest filling of the orbitals, 2 runs (20 atoms, 12 k-points, spin-polarised, light settings): 34 s to 2.5 min each on 4 vCPUs.", "r²SCAN+U relaxation (20 atoms, 32 k-points, spin-polarised, 9 steps): 90 s on 4 vCPUs (AMD EPYC 9R45).", "r²SCAN+U relaxation, 2 runs (spin-polarised, 8 steps): 38 s (20 atoms, 40 k-points) and 62 s (40 atoms, 24 k-points) on 16 vCPUs (AMD EPYC).", "r²SCAN+U single point with band energies, 5 runs (20 atoms, spin-polarised): from 18 s (24 k-points, bands at 19 k-points) to 87 s (168 k-points, bands at 135 k-points) on 16 vCPUs (AMD EPYC), summing to 5.0 min.", "r²SCAN+U+SOC single point with band energies (20 atoms, 24 k-points, bands at 19 k-points): 3.3 min on 16 vCPUs (AMD EPYC).", "Together these used 8.2 vCPU-hours and 5 s of an H100."]}}